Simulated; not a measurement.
{"film": "amorphous In–Y oxide (In:Y = 5:1)", "defect": "one added H", "series": "Added H atoms in amorphous In–Y oxide (In:Y = 5:1), from site to site", "method": "Plane-wave PAW DFT in our DFT code, at the one k-point (¼, ¼, ¼) and at the film's own fixed lattice. r²SCAN found the structures, with the middle of a smooth cutoff at 330 eV in the searches and then at 540 eV. HSE06, DD-PBE0 and HISS are single points at those structures, at 510 eV. DD-PBE0 has 1/ε∞ = 0.248 of exact exchange, by the film's calculated ε∞, and HISS is a double range-separated hybrid. An even number of electrons was relaxed without spin, and then tested for a lower magnetic state in r²SCAN, but in the hybrids only at saddles with a narrow gap. \"HSE06, relaxed\" is no single point, but has each structure converged again in HSE06. At each charge DFT relaxed starting structures about the site, and for a full shell that stayed there a learned potential proposed more. The lowest form at the site was taken, which needn't be the lowest in the cell. Where hops were searched, it then settled, step by step, into any lower minimum that it reaches with its electrons kept, either over less than 0.2 eV or, if that minimum is no hop away, by a way no higher than its lowest hop. Values are for the settled form unless they say otherwise. H was searched throughout one sphere, of radius 3.5 Å about an O, so its forms lie at different places. At +1 it's a hydroxyl. At −1 it was searched as H⁻ on metal, and separately as a hydroxyl beside two electrons that metals trap within 4.2 Å of the H, and a level takes the lower of those in each method unless it says otherwise. That second search mostly began by drawing two metals together as the O between them made way, or by making room for a lone pair on any Sn, Sb or Ge. It had no learned potential, hops or settling, so how fast its form arises is unknown, and charge 0 wasn't started from it. A hop moves an O or H by over 1.5 Å to another site, or changes what an H is bonded to. It keeps any trapped electrons at every minimum and saddle on its way, and in r²SCAN has a barrier back of at least 0.15 eV. Its barrier is r²SCAN's highest saddle over the start, with no zero-point energy or correction for images. Where it has several, those within 0.1 eV of that one were tested too, and some lower ones, as where its prefactor is large. Its rate adds the waiting time over any of them that lengthens the wait by a quarter or more in some method. An untested one may still be the slowest. A rate is along that one way, and counts no time in any minimum but the start. A hop's end may fall further. A single hop may be undone, so these aren't the activation energies of diffusion. Climbing-image nudged elastic bands (NEBs) ran towards the likeliest neighbouring minima. A saddle was sought at each hump, and any that converged was relaxed down both sides, until saddles, or NEBs with no hump, joined the two ends, or a few rounds had run. The lowest hops found are given, with each sort of end in turn. Rates are from harmonic transition-state theory with quantum modes and no thermal expansion, times Skodje and Truhlar's tunnelling factor for a parabolic barrier. A prefactor is one saddle's rate divided by exp(−barrier/kT), so it includes the zero-point energy, which the barrier leaves out. Every method's rate has r²SCAN's prefactor, in which any other mode within 15 cm⁻¹ of zero counts as 15. The modes are the whole cell's, at the lower cutoff. Structures and charges are r²SCAN's. A metal counts as bonded to O and to H within 2.65 and 2.45 Å for In and 2.95 and 2.7 Å for Y. A bond to O is broken or made if it passes that by 0.15 Å on both sides. Coordinates are in Å from the O, the vacant site, the H or the middle of two H.", "film's_making": "The film is modelled by 6 cubic and periodic cells of 150 atoms, with no surface and no hydrogen of their own. They're fully oxidised (In at +3, Y at +3), so no cation dopes them, and they have no carriers. A learned potential cooled each from a melt, at 30 K/ps from 1,900 to 700 K, at no pressure. Its cations began mixed at random, and cells so small can't show whether they would separate. 2 more of this film's cells were dropped for beginning to crystallise. r²SCAN relaxed the cells to zero pressure, though a cube keeps a shear stress, mostly of 1 to 2 GPa, and aged them: it put a vacancy (neutral, and +2) or a proton at each O, or a hydride beside each metal atom, relaxed, undid that and relaxed again, and kept forms that were over 0.04 eV lower with no O–O or metal–metal bond. A wider search can still find lower ones. A sputtered or ALD film isn't made so, and its structure may differ.", "known_errors": "A random sample of defects was repeated, across some tens of amorphous oxides of In or Sn with various other cations. At the same structures, 55 r²SCAN barriers differed in VASP by 0.04 eV (root mean square; 5% of their mean). Against the RPA at the same structures, 227 barriers differed by 14% of their mean in r²SCAN, 8% in HSE06, 7% in DD-PBE0 and 18% in HISS (root mean squares). On average r²SCAN's were 7% lower, and HISS's 7% higher. The following tests are of the same methods in amorphous In–Ga–Zn oxides, and not in this film. At 34 sites r²SCAN's search was repeated with twice the effort and another seed. Of their 50 lowest barriers, 37 stayed within 0.05 eV. The rest moved by a median of 24%, and three several-fold, mostly as the defect began in another form. At the full cutoff and with opposite finite differences, 12 hops' r²SCAN prefactors moved by 0.08 of a decade (root mean square; 20%), but the harmonic approximation itself wasn't tested. Converged again in cells eight times as large, in r²SCAN at the lower cutoff, 61 barriers moved by 0.10 eV (root mean square; 12% of their mean), and most where the defect rearranges the film widely. Nine more had saddles whose filled level lay over r²SCAN's conduction edge or within 0.3 eV of it, and at least four of those ionised. Even with their electrons kept at the defect, the nine fell by 25% on average (17% in HSE06 at those structures), and two by over 75%. ", "lab_check": "Nothing that this method gives for defects in this film has been checked against measurements. Against six measured amorphous oxides with Sn or Mg, HSE06's gaps were on average 31% too narrow, and HISS's and DD-PBE0's 12 and 15% off (root mean squares). What follows is of the same method in oxides of In, Ga and Zn alone. We found no measurement of single hops in a film, or of H⁻'s, so only H⁺'s long-range diffusion was tested. For H⁺ in crystalline In₂O₃, HSE06's diffusivity at 450 °C was 6 times the measured one, within our bar of 30 times, but its activation energy was 44% (0.21 eV) too high, which misses our bar of 25%. In amorphous InGaZnO₄, HSE06's diffusivity (a geometric mean of eight cells) was off from four measured ones by a factor of 12 (from the logarithms' root mean square), within the bar of 30, being about 12 times too low at 100 °C and 19 times too high at 400. Its activation energy was 54% (0.44 eV) over the slope through those four, which misses the bar of 25%, and the other methods' were 46 to 68% over. The search was widened after the first comparison, in which HSE06 had a factor of 14 and 61%. The four are from one study, by way of a later paper's figure, of films rich in H whose ratio we took to be 1:1:1, and don't lie on one line: deuterium's slope up to 200 °C is 0.89 eV, and H's from 300 °C is 1.29. In crystalline ZnO, where we set no bar as measured slopes disagree, HSE06's diffusivity at 300 °C was about 85 times two measured ones, which traps may lower. Models of films' anneals and transistors' drift that were built on like calculations have missed their tests against measurements.", "cell": {"atoms": "In50 Y10 O90", "side_Å": 12.64, "film's_density_g/cm³": 6.63}, "site": "cell 5, site 71, an O that was chosen at random, apart from its cell's others", "charges": [{"charge": "+1", "start": {"hydrogen_is": "a hydroxyl", "hydrogen": [{"nearest_O_Å": 1.004, "next_O_Å": 1.66, "between_those_O_Å": 2.66, "nearest_O's_metals": "In at 2.28 Å (6 O), In at 2.29 Å (6 O), Y at 2.41 Å (6 O)", "Bader_charge_e": 0.61}]}, "search": "28 relaxations at neighbouring places, 58 NEBs and 63 saddles", "hops": [{"hop": "the proton moves to another O", "saddles_on_the_way": 2, "H_moves_Å": [2.44], "film's_change": {"furthest_move": "O by 1.08 Å", "move_over_0.5_Å": "5 O", "bonds_broken": "4 In–O and 1 Y–O", "bonds_made": "6 In–O"}, "saddle": {"its_unstable_mode_moves_most": "H", "hydrogen": [{"nearest_O_Å": 1.195, "next_O_Å": 1.24, "between_those_O_Å": 2.37, "nearest_O's_metals": "In at 2.10 Å (6 O), In at 2.18 Å (6 O), In at 2.21 Å (6 O)", "Bader_charge_e": 0.6}], "imaginary_wavenumber_cm⁻¹": 835}, "end": {"hydrogen_is": "a hydroxyl", "hydrogen": [{"nearest_O_Å": 0.985, "next_O_Å": 1.89, "between_those_O_Å": 2.87, "nearest_O's_metals": "In at 2.18 Å (7 O), In at 2.19 Å (6 O), In at 2.50 Å (6 O)", "Bader_charge_e": 0.59}]}, "end_over_the_start_eV": {"r²SCAN": 0.23, "HSE06": 0.24, "DD-PBE0": 0.24, "HISS": 0.27, "HSE06, relaxed": 0.25}, "barrier_eV": {"HSE06": 0.73, "DD-PBE0": 0.74, "HISS": 0.78, "HSE06, relaxed": 0.72}, "barrier's_range_across_methods": {"eV": 0.05, "percent_of_their_mean": 7}, "zero-point_change_eV": -0.1, "other_saddles_that_slow_it": [{"over_r²SCAN's_highest_eV": {"r²SCAN": -0.03, "HSE06": -0.06, "DD-PBE0": -0.06, "HISS": -0.11}, "imaginary_wavenumber_cm⁻¹": 79, "zero-point_change_eV": 0.01, "prefactor_THz": {"100 °C": 1.9, "250 °C": 2.1, "400 °C": 2.1}}], "rates": {"100 °C": {"prefactor_THz": 170.0, "log10_of_the_rate_per_second": {"r²SCAN": 2.1, "HSE06": 3.1, "DD-PBE0": 3.1, "HISS": 3.1, "HSE06, relaxed": 3.2}, "range_in_decades": 1.1, "H's_rate_over_D's": 1.0}, "250 °C": {"prefactor_THz": 63.0, "log10_of_the_rate_per_second": {"r²SCAN": 5.1, "HSE06": 5.8, "DD-PBE0": 5.7, "HISS": 5.8, "HSE06, relaxed": 5.8}, "range_in_decades": 0.8, "H's_rate_over_D's": 1.1}, "400 °C": {"prefactor_THz": 39.0, "log10_of_the_rate_per_second": {"r²SCAN": 6.7, "HSE06": 7.2, "DD-PBE0": 7.2, "HISS": 7.2, "HSE06, relaxed": 7.3}, "range_in_decades": 0.6, "H's_rate_over_D's": 1.1}}, "notes": ["Its rates, and H's over D's (in r²SCAN), count the other saddle given too, while the barrier and the prefactor beside them are those of r²SCAN's highest alone. A height over it is from single points at both saddles, as the search left them, with spin tested only at a narrow gap. Relaxed HSE06 takes HSE06's."]}, {"hop": "the proton moves to another O", "saddles_on_the_way": 2, "H_moves_Å": [2.56], "film's_change": {"furthest_move": "O by 0.56 Å", "move_over_0.5_Å": "1 O", "bonds_broken": "1 In–O", "bonds_made": "1 In–O"}, "saddle": {"its_unstable_mode_moves_most": "H", "hydrogen": [{"nearest_O_Å": 1.078, "next_O_Å": 1.48, "between_those_O_Å": 2.51, "nearest_O's_metals": "In at 2.23 Å (7 O), In at 2.26 Å (6 O), In at 2.28 Å (6 O)", "Bader_charge_e": 0.6}], "imaginary_wavenumber_cm⁻¹": 174}, "end": {"hydrogen_is": "a hydroxyl", "hydrogen": [{"nearest_O_Å": 1.0, "next_O_Å": 1.68, "between_those_O_Å": 2.59, "nearest_O's_metals": "In at 2.17 Å (6 O), In at 2.22 Å (5 O), In at 2.34 Å (6 O)", "Bader_charge_e": 0.59}]}, "end_over_the_start_eV": {"r²SCAN": 0.5, "HSE06": 0.51, "DD-PBE0": 0.52, "HISS": 0.57, "HSE06, relaxed": 0.5}, "barrier_eV": {"HSE06": 1.05, "DD-PBE0": 1.05, "HISS": 1.08, "HSE06, relaxed": 1.06}, "barrier's_range_across_methods": {"eV": 0.04, "percent_of_their_mean": 3}, "zero-point_change_eV": -0.06, "rates": {"100 °C": {"prefactor_THz": 160.0, "log10_of_the_rate_per_second": {"r²SCAN": 0.0, "HSE06": 0.0, "DD-PBE0": 0.0, "HISS": -0.5, "HSE06, relaxed": -0.1}, "range_in_decades": 0.5, "H's_rate_over_D's": 1.8}, "250 °C": {"prefactor_THz": 98.0, "log10_of_the_rate_per_second": {"r²SCAN": 3.8, "HSE06": 3.9, "DD-PBE0": 3.8, "HISS": 3.5, "HSE06, relaxed": 3.8}, "range_in_decades": 0.3, "H's_rate_over_D's": 1.5}, "400 °C": {"prefactor_THz": 76.0, "log10_of_the_rate_per_second": {"r²SCAN": 6.0, "HSE06": 6.0, "DD-PBE0": 6.0, "HISS": 5.8, "HSE06, relaxed": 6.0}, "range_in_decades": 0.3, "H's_rate_over_D's": 1.4}}}, {"hop": "the proton moves to another O", "saddles_on_the_way": 1, "H_moves_Å": [3.79], "film's_change": {"furthest_move": "O by 1.09 Å", "move_over_0.5_Å": "4 O", "bonds_broken": "4 In–O and 1 Y–O", "bonds_made": "5 In–O"}, "saddle": {"its_unstable_mode_moves_most": "H", "hydrogen": [{"nearest_O_Å": 1.028, "next_O_Å": 1.48, "between_those_O_Å": 2.49, "nearest_O's_metals": "Y at 2.20 Å (5 O), Y at 2.23 Å (6 O), In at 2.38 Å (6 O)", "Bader_charge_e": 0.58}], "imaginary_wavenumber_cm⁻¹": 96}, "end": {"hydrogen_is": "a hydroxyl", "hydrogen": [{"nearest_O_Å": 0.99, "next_O_Å": 1.64, "between_those_O_Å": 2.56, "nearest_O's_metals": "In at 2.27 Å (6 O), Y at 2.35 Å (5 O), Y at 2.41 Å (6 O)", "Bader_charge_e": 0.57}]}, "end_over_the_start_eV": {"HISS": 0.26}, "barrier_eV": {"HSE06": 1.02, "DD-PBE0": 1.03, "HISS": 0.97, "HSE06, relaxed": 1.01}, "barrier's_range_across_methods": {"eV": 0.17, "percent_of_their_mean": 17}, "zero-point_change_eV": 0.01, "rates": {"100 °C": {"prefactor_THz": 18.0, "log10_of_the_rate_per_second": {"r²SCAN": -2.1, "HSE06": -0.5, "DD-PBE0": -0.6, "HISS": 0.2, "HSE06, relaxed": -0.4}, "range_in_decades": 2.3, "H's_rate_over_D's": 1.1}, "250 °C": {"prefactor_THz": 19.0, "log10_of_the_rate_per_second": {"r²SCAN": 2.3, "HSE06": 3.4, "DD-PBE0": 3.4, "HISS": 4.0, "HSE06, relaxed": 3.6}, "range_in_decades": 1.7, "H's_rate_over_D's": 1.1}, "400 °C": {"prefactor_THz": 19.0, "log10_of_the_rate_per_second": {"r²SCAN": 4.8, "HSE06": 5.6, "DD-PBE0": 5.6, "HISS": 6.1, "HSE06, relaxed": 5.7}, "range_in_decades": 1.3, "H's_rate_over_D's": 1.1}}}], "notes": ["It also shifts to and from a neighbouring place, over less than 0.2 eV and with too low a barrier back to count as a hop.", "The search also has a saddle that r²SCAN converged from a structure to which HSE06 had carried a higher one."]}, {"charge": "−1", "start": {"hydrogen_is": "H on metal", "hydrogen": [{"nearest_O_Å": 2.502, "its_metals": "In at 1.88 Å (5 O), In at 1.89 Å (4 O)", "Bader_charge_e": -0.45}]}, "search": "22 relaxations at neighbouring places, 13 NEBs and 22 saddles", "ionising": "It can give electrons to the conduction band, as it becomes a hydroxyl. In r²SCAN the lowest such way found has its top 1.03 eV over the start. That is only an upper bound, and has no rate, since the band lies well over its true edge at this k-point.", "hops": [{"hop": "H moves among the metals", "saddles_on_the_way": 1, "H_moves_Å": [2.62], "film's_change": {"furthest_move": "O by 0.65 Å", "move_over_0.5_Å": "3 O", "bonds_broken": "1 In–O and 1 Y–O", "bonds_made": "2 In–O"}, "saddle": {"its_unstable_mode_moves_most": "H", "hydrogen": [{"nearest_O_Å": 2.194, "its_metals": "In at 1.85 Å (4 O), In at 2.09 Å (5 O)", "Bader_charge_e": -0.47}], "atoms_within_3.5_Å_of_the_moving_H_xyz": "H 0.00 0.00 0.00; In -0.66 -0.77 -1.55; In -1.06 1.69 0.62; O 0.29 0.76 2.04; O -1.59 1.12 -1.44; O 0.95 -2.08 -0.88; In 0.84 -1.36 2.04; In 2.54 -0.22 -1.06; O 2.36 1.69 -0.22; O 2.68 -0.77 1.07; O -2.03 -2.16 -0.67; O 1.57 0.51 -2.86; In 2.37 1.33 1.89; O -0.48 -2.90 1.70; O -0.28 3.46 -0.26", "imaginary_wavenumber_cm⁻¹": 236}, "end": {"hydrogen_is": "H on metal", "hydrogen": [{"nearest_O_Å": 2.457, "its_metals": "In at 2.01 Å (5 O), In at 2.19 Å (4 O), Y at 2.52 Å (7 O)", "Bader_charge_e": -0.54}]}, "end_over_the_start_eV": {"r²SCAN": 0.12, "HSE06": 0.03, "DD-PBE0": 0.03, "HISS": -0.05, "HSE06, relaxed": 0.05}, "barrier's_range_across_methods": {"eV": 0.08, "percent_of_their_mean": 22}, "zero-point_change_eV": -0.03, "rates": {"100 °C": {"prefactor_THz": 6.8, "log10_of_the_rate_per_second": {"r²SCAN": 7.6, "HSE06": 8.2, "DD-PBE0": 8.2, "HISS": 8.6}, "range_in_decades": 1.0, "H's_rate_over_D's": 1.4}, "250 °C": {"prefactor_THz": 6.2, "log10_of_the_rate_per_second": {"r²SCAN": 9.0, "HSE06": 9.5, "DD-PBE0": 9.5, "HISS": 9.8}, "range_in_decades": 0.7, "H's_rate_over_D's": 1.3}, "400 °C": {"prefactor_THz": 5.9, "log10_of_the_rate_per_second": {"r²SCAN": 9.9, "HSE06": 10.2, "DD-PBE0": 10.2, "HISS": 10.4}, "range_in_decades": 0.6, "H's_rate_over_D's": 1.3}}, "notes": ["At the saddle, relaxing in HSE06 led to another structure, with a move of 0.9 Å, so that has no value."]}, {"hop": "from H on metal to a hydroxyl", "saddles_on_the_way": 1, "H_moves_Å": [2.46], "film's_change": {"furthest_move": "O by 1.16 Å", "move_over_0.5_Å": "1 O", "bonds_broken": "1 In–O"}, "saddle": {"its_unstable_mode_moves_most": "H", "hydrogen": [{"nearest_O_Å": 1.49, "its_metals": "In at 1.87 Å (3 O), In at 2.23 Å (5 O)", "Bader_charge_e": -0.14}], "atoms_within_3.5_Å_of_the_moving_H_xyz": "H 0.00 0.00 0.00; O 0.42 -1.22 0.75; In -1.48 0.73 -0.88; In 1.66 1.41 -0.47; In -0.09 -0.05 2.62; O 1.86 0.84 1.70; In 1.34 -1.97 -1.30; In -1.45 -2.31 0.49; O 2.52 -0.25 -1.38; O -2.87 -0.66 0.04; O -0.77 2.02 2.35; O 0.72 2.09 -2.32; O -0.61 -2.88 -1.39; O -1.60 0.14 -2.86; O -1.59 -1.52 2.55", "imaginary_wavenumber_cm⁻¹": 955}, "end": {"hydrogen_is": "a hydroxyl", "hydrogen": [{"nearest_O_Å": 0.976, "next_O_Å": 2.33, "between_those_O_Å": 2.66, "nearest_O's_metals": "In at 2.25 Å (6 O), In at 2.31 Å (6 O), In at 2.51 Å (6 O)", "Bader_charge_e": 0.49}], "trapped_electrons": {"of_the_highest_filled_level": "In with 3 O has 22% (and gains 0.78 e), In with 5 O has 8% (and gains 0.28 e)", "closest_of_those_metals": "In–In at 2.99 Å, against 3.38 in the perfect film"}}, "end_over_the_start_eV": {"r²SCAN": 0.16, "HSE06": 0.06, "DD-PBE0": 0.06, "HISS": 0.17}, "barrier_eV": {"HSE06": 0.91, "DD-PBE0": 0.91, "HISS": 1.02, "HSE06, relaxed": 0.9}, "barrier's_range_across_methods": {"eV": 0.12, "percent_of_their_mean": 13}, "zero-point_change_eV": -0.09, "rates": {"100 °C": {"prefactor_THz": 1200.0, "log10_of_the_rate_per_second": {"r²SCAN": 2.9, "HSE06": 2.9, "DD-PBE0": 2.8, "HISS": 1.4, "HSE06, relaxed": 3.0}, "range_in_decades": 1.6, "H's_rate_over_D's": 2.7}, "250 °C": {"prefactor_THz": 570.0, "log10_of_the_rate_per_second": {"r²SCAN": 6.0, "HSE06": 6.0, "DD-PBE0": 6.0, "HISS": 5.0, "HSE06, relaxed": 6.1}, "range_in_decades": 1.1, "H's_rate_over_D's": 1.9}, "400 °C": {"prefactor_THz": 420.0, "log10_of_the_rate_per_second": {"r²SCAN": 7.8, "HSE06": 7.8, "DD-PBE0": 7.8, "HISS": 7.0, "HSE06, relaxed": 7.9}, "range_in_decades": 0.9, "H's_rate_over_D's": 1.7}}, "notes": ["At the end, relaxing in HSE06 led to another structure, with a move of 0.6 Å, so that has no value."]}], "notes": ["The search also has a saddle that r²SCAN converged from a structure to which HSE06 had carried a higher one."]}], "note_on_the_runs": "A run of rough relaxations has up to four, with the time of all and the steps of the longest.", "run_times": ["rough r²SCAN relaxations of a search, in our DFT code, 14 runs (151 atoms): 269 to 2,116 s each on 4 vCPUs (AMD EPYC, AMD EPYC 9755, Intel Xeon).", "rough r²SCAN bands, with their saddles and descents, in our DFT code, 71 runs (151 atoms): 203 to 7,428 s each on 4 vCPUs (AMD EPYC, AMD EPYC 9755, Intel Xeon).", "r²SCAN saddle search and single point, in our DFT code, 7 runs (151 atoms): 239 to 461 s each on 8 vCPUs (AMD EPYC).", "HSE06 saddle search and single point, in our DFT code, 6 runs (151 atoms): 31 to 55 s each on one H100.", "a rough r²SCAN saddle and its descents, in our DFT code, 2 runs (151 atoms): 508 to 652 s each on 4 vCPUs (Intel Xeon).", "single points in HSE06, DD-PBE0, HISS, with the search for lower states, in our DFT code, 10 runs (151 atoms): 42 to 96 s each on one H100.", "r²SCAN relaxation and single point, in our DFT code, 5 runs (151 atoms): 209 to 398 s each on 8 vCPUs (AMD EPYC).", "HSE06 relaxation and single point, in our DFT code, 5 runs (151 atoms): 22 to 42 s each on one H100.", "the whole cell's rough r²SCAN force constants, by finite differences, in our DFT code, 8 runs (151 atoms): 142 to 247 s each on one H100.", "single points in r²SCAN, HSE06, DD-PBE0, HISS, with the search for lower states, in our DFT code, 2 runs (151 atoms): 42 to 54 s each on one H100."]}